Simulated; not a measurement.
{"formula": "Cu2HgSiS4", "space_group": "I-42m", "property": "dielectric response", "method": {"name": "r²SCAN perturbation theory, at 0 K", "program": "dft"}, "notes": ["In our tests on crystals that have gaps under 1.5 eV and no Pb or Bi, the electronic permittivity was up to 40% off.", "Our six compounds of Cu had electronic permittivities 15 to 38% too high.", "The indices and the reflectance, at normal incidence, hold well below the gap and above the vibrations, and the polarisability is by Clausius and Mossotti's relation. A single permittivity is a mean over directions, and the single index and the reflectance follow from the mean electronic permittivity. The principal indices are listed lowest first, and the birefringence is their spread.", "Tensors have x along a and y in the plane of a and b, and a Born tensor is that of the atom at its site's listed position, with a row for each direction of the field.", "The listed frequencies are harmonic, at Γ and transverse, with each degenerate set given once. Stability away from Γ wasn't calculated.", "The static permittivity is for a cell that keeps its shape, so it leaves out any part from a piezoelectric strain.", "The values leave out spin–orbit coupling.", "The remaining notes are on the crystal's structure and ground state.", "r²SCAN puts Cu's and Ag's filled d levels too high, so such a compound's gap is typically 0.6 to 1.1 eV too narrow, and can close."], "caution": "Some of these results are doubtful; see the notes after them.", "structure": {"cell": {"a": 5.467, "c": 10.276}, "sites": [["Cu", "4d", 0, 0.5, 0.25], ["Hg", "2a", 0, 0, 0], ["Si", "2b", 0, 0, 0.5], ["S", "8i", 0.2167, 0.2167, 0.3692]], "relaxed_in": "r²SCAN", "starting_structure": "a calculated one from the Alexandria database"}, "values": {"static_permittivity": 13.0, "electronic_permittivity": 8.34, "ionic_permittivity": 4.7, "refractive_index": 2.89, "principal_refractive_indices": [2.788, 2.936, 2.936], "birefringence": 0.149, "reflectance_below_the_gap": 0.236, "electronic_polarisability_Å3_per_formula_unit": 26.0, "static_permittivity_tensor": [[14.3, 0, 0], [0, 14.3, 0], [0, 0, 10.5]], "electronic_permittivity_tensor": [[8.62, 0, 0], [0, 8.62, 0], [0, 0, 7.77]], "born_charges_e": [{"site": "Cu", "mean": 0.8, "tensor": [[0.81, -0.08, 0], [0.08, 0.81, 0], [0, 0, 0.77]]}, {"site": "Hg", "mean": 2.67, "tensor": [[3.01, 0, 0], [0, 3.01, 0], [0, 0, 2.0]]}, {"site": "Si", "mean": 3.0, "tensor": [[3.19, 0, 0], [0, 3.19, 0], [0, 0, 2.61]]}, {"site": "S", "mean": -1.82, "tensor": [[-1.96, -0.97, 0.35], [-0.97, -1.96, 0.35], [0.1, 0.1, -1.54]]}], "infrared_active_frequencies_cm-1": [45, 56, 114, 156, 164, 257, 278, 293, 471, 504], "permittivity_that_each_adds": [1.46, 0.3, 0.02, 0.3, 1.25, 0.17, 0.2, 0.13, 0.72, 0.17], "other_optical_frequencies_cm-1": [80, 274, 287, 296, 380], "highest_polar_longitudinal_frequency_cm-1": 521}, "ground_state": {"method": "r²SCAN", "program": "dft", "energy_above_hull_meV_per_atom": 0, "magnetic_order": "none"}, "notes_on_the_results": {"notes": ["The k-mesh may be coarse for the vibrations. It wasn't refined further, since a small error in their forces would change the static permittivity by under 4%.", "The least direct gap is only 0.70 eV in r²SCAN, whose gaps are usually too narrow, so the electronic permittivity and the figures that follow from it may be too large. In our tests r²SCAN's ε∞ was 7% above measurement in GaAs, but 29% in Cu₂O, whose band edge has d states.", "Of the 4.70 that the ions add to the mean permittivity, 1.46 comes from the vibration at 45 cm⁻¹ (kinetic energy 46% Hg, 39% Cu and 15% S), 1.25 from that at 164 cm⁻¹ (45% S, 30% Cu and 17% Si) and 0.72 from that at 471 cm⁻¹ (60% Si and 40% S). The polar vibrations' mean frequency, weighted by what each adds and taken over inverse squares, is 73 cm⁻¹.", "The lowest optical vibration's kinetic energy is 46% Hg, 39% Cu and 15% S, and the highest one's 64% Si and 36% S."], "on_the_method": {"known_error": "In our tests against measurements, in r²SCAN, electronic permittivities over 5, in transition metals' compounds, were typically 16% too high (12 crystals), and static ones under 20 in those compounds were 13% off (10, mostly measured at room temperature)."}}, "run_times": {"this_property": ["r²SCAN DFPT Γ-point phonons, permittivity and Born charges with their ground state (8 atoms, 245 k-points, 980-point k-mesh for the density and further k-points of its own for the field's response): 65 s on 16 vCPUs (AMD EPYC)."]}}